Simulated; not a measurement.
{"formula": "C2H4N3O4PZn", "space_group": "Pca2_1", "property": "effective masses", "method": {"name": "r²SCAN+rVV10 without spin–orbit coupling or phonons, as the bare bands' conductivity masses, averaged over each edge's carriers at 300 K", "program": "The DFT code and BoltzTraP2 26.3.1", "known_error": "We have no test on bands as narrow as its holes', whose masses depend strongly on the functional, and whose real carriers often hop as small polarons, while in our tests the electrons' masses of 12 semiconductors were 8% off HSE06's."}, "notes": ["The layers lie in the ac plane.", "A carrier's mass is the harmonic mean over directions.", "The distance to the next band is the least at one k-point, among the states within 0.1 eV of the edge.", "A density-of-states mass gives the effective density of states at 300 K, and can lie under the conductivity mass where a band isn't parabolic.", "Coordinates of k are in the reciprocal axes of the conventional cell.", "The remaining notes are on the crystal's structure and ground state.", "The gap in r²SCAN+rVV10 is typically 20 to 30% too narrow, by our tests."], "caution": "Some of these results are doubtful; see the notes after them.", "values": {"electron_mass_mₑ": 2.9, "electron_masses_by_direction_mₑ": {"along c": 2.4, "along a": 3.1, "along b": 3.2}, "electron_mass_within_layers_mₑ": 2.7, "electron_density_of_states_mass_mₑ": 1.8, "effective_density_of_conduction_states_at_300_K_per_cm3": 6.2e+19, "conduction_bottom_at": "Γ", "distance_to_the_next_conduction_band_eV": 0.0, "hole_mass_mₑ": 7.4, "hole_masses_by_direction_mₑ": {"along a": 5.9, "along b": 7.9, "along c": 9.2}, "hole_mass_within_layers_mₑ": 7.2, "hole_density_of_states_mass_mₑ": 8.5, "effective_density_of_valence_states_at_300_K_per_cm3": 6.2e+20, "valence_top_at": "near k = (0, 0, 0.33)", "distance_to_the_next_valence_band_eV": 0.0}, "structure": {"cell": {"a": 8.467, "b": 8.387, "c": 8.796}, "sites": [["Zn", "4a", 0.1727, 0.1746, 0], ["C", "4a", 0.0707, 0.471, 0.1713], ["C", "4a", 0.1818, 0.6489, 0.0307], ["P", "4a", 0.0441, 0.0384, 0.2986], ["O", "4a", 0.0127, 0.1278, 0.8469], ["O", "4a", 0.1005, 0.8591, 0.7427], ["O", "4a", 0.1182, 0.1335, 0.426], ["O", "4a", 0.1567, 0.0164, 0.1621], ["N", "4a", 0.0898, 0.6288, 0.1555], ["N", "4a", 0.1473, 0.3982, 0.0609], ["N", "4a", 0.2187, 0.5114, 0.9703], ["H", "4a", 0.0032, 0.4138, 0.2597], ["H", "4a", 0.0465, 0.7176, 0.2256], ["H", "4a", 0.1913, 0.9246, 0.7022], ["H", "4a", 0.2173, 0.7633, 0.9873]], "relaxed_in": "r²SCAN+rVV10", "starting_structure": "a measured one from the Crystallography Open Database"}, "ground_state": {"method": "r²SCAN+rVV10", "program": "dft", "energy_above_hull_meV_per_atom": 133, "magnetic_order": "none"}, "notes_on_the_results": {"notes": ["HSE06 puts the valence top at Γ, so the holes' masses may differ from these."]}, "run_times": {"this_property": ["r²SCAN+rVV10 single point with band energies, 6 runs (60 atoms, 3×3×3 k-mesh): from 16 s (bands at 1 k-point) to 2.6 min (bands at 320 k-points) on 16 vCPUs (AMD EPYC), summing to 10 min.", "BoltzTraP2, band interpolation and Boltzmann transport (60 atoms, 18 bands, 280 irreducible k-points): 4 s on 4 vCPUs (AMD EPYC).", "Together these used 2.7 vCPU-hours."]}}